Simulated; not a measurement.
{"formula": "Pt2Cu3Zn8", "space_group": "C2/m", "property": "orbital make-up of the electronic states", "method": {"name": "r²SCAN, with Löwdin's projections of the states", "program": "our DFT code", "known_error": "In our tests on 61 crystals, our DFT code and VASP agreed within 0.05 eV on a centre and 1 point on a share nine times in ten, but another choice of orbitals often changes a share by 10 to 60% of itself, and typically moves a centre by 0.1 eV, or by 0.3 for an early metal's d and 0.7 for a metal's p."}, "notes": ["Our DFT code projects the states on free atoms' orbitals, made orthogonal by Löwdin's method, and our own script averages over energy, so counts and shares are approximate.", "A shell's centre is the mean energy of the middle 80% of its filled states, over all its element's atoms, and its marks are the means around their 10% and 90% points. Its count includes its share of the bonds, so a formally empty shell has one too.", "In our tests against measurement (in arXiv:1505.05245 and arXiv:2007.11150), r²SCAN put the d states of Zn and Cd 1.6 to 3.2 eV too high.", "Energies are from the Fermi level, and states are counted down to −12 eV, or −17 for Zn 3d. A shell may have gaps between its marks, so its centre is a mean and needn't be a level. Weight in a distant band can pull a mark far out, and the centre too.", "Densities of states are of both spins, and are converged to about 5%, except beside narrow peaks and in dips. Those at the Fermi level are averaged over about 0.1 eV, so beside a steep edge they take in its tail.", "These states are calculated without spin–orbit coupling, which would split Pt 5d."], "caution": "Some of these results are doubtful; see the notes after them.", "values": {"filled_shells": {"Pt 5d": {"electrons_per_atom": 9.4, "centre_eV": -3.62, "lower_mark_eV": -6.1, "upper_mark_eV": -2.0}, "Cu 3d": {"electrons_per_atom": 9.8, "centre_eV": -3.05, "lower_mark_eV": -4.4, "upper_mark_eV": -2.2}, "Zn 3d": {"electrons_per_atom": 10.0, "centre_eV": -7.51, "lower_mark_eV": -8.1, "upper_mark_eV": -6.9}}, "states_at_the_fermi_level_per_eV_per_atom": 0.29, "mean_states_per_eV_per_atom_in_ranges_from_the_fermi_level": {"−1.5 to 0 eV": 0.31, "−0.3 to 0 eV": 0.28, "0 to 0.3 eV": 0.3, "0 to 1.5 eV": 0.26}, "shares_at_the_fermi_level_percent": {"Pt 5d": 12, "Cu 3d": 7, "Zn 3d": 1, "the rest": 80}, "states_at_the_fermi_level_per_eV_per_atom_of_its_element": {"Pt 5d": 0.22, "Cu 3d": 0.088, "Zn 3d": 0.007}}, "structure": {"cell": {"a": 11.008, "b": 7.072, "c": 4.982, "beta": 98.66}, "sites": [["Pt", "4i", 0.207, 0, 0.8117], ["Cu", "2a", 0, 0, 0], ["Cu", "4h", 0, 0.1696, 0.5], ["Zn", "4i", 0.1944, 0, 0.3159], ["Zn", "4i", 0.4094, 0, 0.6158], ["Zn", "8j", 0.113, 0.3141, 0.9223]], "relaxed_in": "r²SCAN", "starting_structure": "a calculated one from the Alexandria database"}, "ground_state": {"method": "r²SCAN", "program": "our DFT code", "energy_above_hull_meV_per_atom": 109, "magnetic_order": "none"}, "notes_on_the_results": {"notes": ["Within 1.5 eV of the Fermi level the density of states, per eV and atom and averaged over about 0.1 eV, is highest (0.36) at the lower end of that range. Within 1.5 eV of the Fermi level it is lowest (0.19) at the upper end of that range.", "The rest of the states lies in shells that aren't named, such as most elements' outer s, or in no orbital, as between the atoms. At the Fermi level it is so large that the named shells are a poor description. Most metals' empty p shells aren't projected on, so their neighbours' counts and shares take in part of that weight."]}, "run_times": {"this_property": ["Our DFT code, r²SCAN single point with density of states (13 atoms, 252 k-points, 1,573-point k-mesh for the density of states): 73 s on 16 vCPUs (Intel Xeon)."]}}